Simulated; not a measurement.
{"formula": "PtSn2", "space_group": "Pnnm", "property": "relaxed structure and formation energy", "method": {"name": "r²SCAN", "program": "our DFT code", "known_error": "On alloys and other crystals with few anions or none in our tests, it missed measured formation enthalpies by 0.05 eV per atom and volumes by 1.5% on average. Its competing phases and elements may have used any of our builds. Put on one zero, their energies agreed within 0.13 meV per atom in nine of ten, but about one magnetic run in fifty ended in another state."}, "notes": ["A learned potential took the relaxation's first steps, and DFT finished it. No distortion of lower symmetry was looked for, except any that an order of spins or orbitals brings, so the crystal may be unstable against one.", "The values with spin–orbit coupling rest on a further run, with no atom moved. All the others leave it out. In our tests on six compounds, our DFT code and VASP differed by 0.01 eV per atom on average in the coupling's effect on the formation energy.", "The hull is built from a list of measured and predicted phases of these elements, in the same method. Most of those were relaxed by a learned potential and then loosely by DFT, which in a few left the potential's cell as it was.", "In our tests the cohesive energies of 22 transition metals missed by 0.4 eV per atom on average, and a compound carries its elements' errors in proportion.", "The states at the Fermi level are averaged over about 0.1 eV.", "The formation energy is relative to fcc Pt and grey Sn.", "r²SCAN puts grey tin, the reference for Sn, about 0.1 eV per atom too far below white tin, the metal (against the real difference in Mehl et al., arXiv:2010.07168). So a metal's formation energy can be about 0.1 eV too high for each Sn atom, as our fit to measured intermetallics also finds, with a wide scatter. That changes its energy above the hull only where elemental Sn is a competing phase."], "structure": {"cell": {"a": 5.885, "b": 6.634, "c": 3.62}, "sites": [["Pt", "2a", 0, 0, 0], ["Sn", "4g", 0.2005, 0.3639, 0]], "relaxed_in": "r²SCAN", "before_relaxation": {"source": "a calculated one from the Alexandria database", "space_group": "Pnnm", "cell": {"a": 6.026, "b": 6.614, "c": 3.619}, "sites": [["Pt", "2a", 0, 0, 0], ["Sn", "4g", 0.2008, 0.3659, 0]]}}, "values": {"formation_energy_eV_per_atom": -0.414, "energy_above_hull_meV_per_atom": 24, "cohesive_energy_eV_per_atom": 4.48, "band_gap_eV": 0.0, "states_at_fermi_level_per_eV_per_atom": 0.49, "unenhanced_sommerfeld_coefficient_mJ_per_K2_per_mol_of_atoms": 1.16, "density_g_per_cm3": 10.16, "volume_Å3_per_atom": 23.55, "magnetic_order": "none", "formation_energy_with_spin_orbit_eV_per_atom": -0.395, "band_gap_with_spin_orbit_eV": 0.0, "states_at_fermi_level_with_spin_orbit_per_eV_per_atom": 0.52, "dimensions_of_bonding": 3, "is_polar": false, "nearest_neighbours_Å": {"Pt–Sn": 2.68}, "neighbours": {"Pt": "6 Sn (4 at 2.68 and 2 at 2.69 Å) [octahedron, angles 85 to 95°]", "Sn": "3 Pt (2 at 2.68 and 1 at 2.69 Å) and 1 Sn at 2.97 Å"}, "shortest_distances_of_other_pairs_Å": {"Pt–Pt": 3.62}, "lowest_mixture_of_other_formulas": [{"formula": "Pt2Sn3", "space_group": "P6_3/mmc", "share_of_atoms": 0.833, "formation_energy_eV_per_atom": -0.511, "structure_is_from": "the Materials Project"}, {"formula": "Sn", "share_of_atoms": 0.167}], "energy_above_that_mixture_meV_per_atom": 12}, "measured": ["Measured on Sn2Pt (Fm-3m): volume 22.19 Å³/atom (diffraction)."], "notes_on_the_results": {"notes": ["The crystal lies 24 meV per atom above another structure of this formula, a measured one (COD 1539835) in space group Fm-3m. That structure has a formation energy of −0.438 eV per atom and 22.6 Å³ per atom, and is listed with 3 atoms in its primitive cell. On its own mesh of k-points, that structure's gap is zero in r²SCAN.", "The relaxed crystal is itself among the listed phases, one built by analogy with a form of PtGe₂.", "No lower state came from starting with parallel spins."]}, "run_times": {"relaxation_and_ground_state": ["The learned potential PET-MAD, first guess at the structure, which DFT may not use (6 atoms): 13 s on 4 vCPUs (AMD EPYC).", "Our DFT code, r²SCAN single point, 5 runs (6 atoms): from 10 s (72 k-points, spin-polarised) to 23 s (600 k-points) on 4 vCPUs (Intel Xeon), summing to 77 s.", "Our DFT code, r²SCAN relaxation (6 atoms, 270 k-points, 7 steps): 44 s on 4 vCPUs (Intel Xeon).", "Our DFT code, r²SCAN relaxation (6 atoms, 600 k-points, 5 steps): 8 s on 16 vCPUs (Intel Xeon).", "Our DFT code, r²SCAN single point with band energies (6 atoms, 320 k-points, bands at 270 k-points): 11 s on 16 vCPUs (Intel Xeon).", "Our DFT code, r²SCAN single point with density of states (6 atoms, 160 k-points, 1,280-point k-mesh for the density of states): 19 s on 4 vCPUs (Intel Xeon).", "Our DFT code, r²SCAN+SOC single point with density of states (6 atoms, 160 k-points, 1,280-point k-mesh for the density of states): 37 s on 16 vCPUs (Intel Xeon).", "Together these used 25 vCPU-minutes."]}}